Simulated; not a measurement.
{"formula": "Sr2InSbO6", "space_group": "P2_1/c", "property": "lattice thermal conductivity", "of": {"temperature_K": 300}, "method": {"name": "the phonons' Boltzmann equation with three-phonon, four-phonon and isotope scattering, and wave-like tunnelling between branches, on forces from r²SCAN", "program": "The DFT code, phono3py 4.13 and FourPhonon 1.3, with our own scripts for the force constants", "known_error": "In our test of r²SCAN near 300 K on 44 crystals that are bonded in three dimensions, it lay typically 13% above single crystals' measured values and 50% above polycrystals', and one in ten was off by a factor of 2."}, "notes": ["The crystal is taken as perfectly ordered, and any mixing of its elements on one kind of site, as in a solid solution, would usually lower the conductivity, and greatly if their masses differ widely.", "The conductivity is a mean over directions, for the perfect lattice as it is at 0 K, whether or not that survives to this temperature.", "The force constants were fitted to the forces in 70 randomly displaced supercells, with Born charges found by perturbation theory with r²SCAN.", "The strongest bonds set the cubic forces' share, which says little of a loosely held atom.", "The carriers' medians are weighted by the heat that each mode carries, and that of the free path needn't be the product of the other two. These medians follow whichever modes still carry the heat, so more scattering can raise them.", "Branches are counted from the lowest at each wavevector.", "The phonons' mesh has 315 wavevectors, and a listed mode's share of the heat is that of all its equivalent wavevectors together. The modes nearest Γ also stand for the longer waves that the mesh misses, so their shares, and those of the lowest frequencies, depend on the mesh.", "Tunnelling between branches is in the conductivity, and is left out of the shares of the heat and of the medians.", "The grains' walls are taken to scatter every phonon. The values by axis within one grain have the bulk crystal's tunnelling.", "Wavevectors q are in the reciprocal axes of the conventional cell.", "The values leave out spin–orbit coupling.", "The remaining notes are on the crystal's structure and ground state.", "The gap in r²SCAN is typically 20 to 30% too narrow, by our tests."], "caution": "The crystal's structure or ground state is in some doubt; see the notes after the results.", "structure": {"cell": {"a": 5.736, "b": 5.754, "c": 9.925, "beta": 125.2}, "sites": [["Sr", "4e", 0.2563, 0.0298, 0.75], ["In", "2a", 0, 0, 0], ["Sb", "2d", 0.5, 0, 0.5], ["O", "4e", 0.1901, 0.016, 0.2604], ["O", "4e", 0.2628, 0.7064, 0.0362], ["O", "4e", 0.3338, 0.2258, 0.038]], "relaxed_in": "r²SCAN", "starting_structure": "a calculated one from the Materials Project"}, "values": {"conductivity_W_per_m_K": 3.8, "conductivity_by_axis_W_per_m_K": {"a": 3.8, "b": 3.7, "c": 3.9}, "isotopically_pure_conductivity_W_per_m_K": 3.8, "conductivity_in_100_nm_grains_W_per_m_K": 2.9, "conductivity_by_axis_within_one_100_nm_grain_W_per_m_K": {"a": 2.8, "b": 2.9, "c": 2.9}, "frequency_below_which_heat_is_carried_in_100_nm_grains_cm-1": {"50%": 76, "90%": 369}, "percent_of_heat_by_the_lowest_three_branches_in_100_nm_grains": 56, "lattice_thermal_diffusivity_mm2_per_s": 1.5, "isochoric_heat_capacity_MJ_per_m3_K": 2.5, "heat_carriers": {"median_free_path_nm": 26, "median_speed_km_per_s": 3.1, "median_lifetime_ps": 8.5, "percent_of_heat_capacity_that_carries_half_the_heat": 0.57}, "frequency_below_which_heat_is_carried_cm-1": {"50%": 67, "90%": 229}, "percent_of_heat_by_frequency_cm-1": {"0 to 100": 71, "100 to 200": 17, "200 to 300": 3, "300 to 400": 2, "400 to 500": 1, "500 to 600": 4, "over 600": 2}, "percent_of_heat_by_branch": {"1": 20, "2": 20, "3": 27, "4": 1, "5": 2, "6": 1, "7 to 60": 29}, "modes_that_carry_the_most_heat": [{"branch": 3, "at": "q = (1/9, 0, −1/5)", "equivalent_wavevectors": 2, "frequency_cm-1": 47, "speed_km_per_s": 6.2, "lifetime_ps": 27, "percent_of_heat": 4.9}, {"branch": 3, "at": "q = (1/9, 0, 0)", "equivalent_wavevectors": 2, "frequency_cm-1": 50, "speed_km_per_s": 6.1, "lifetime_ps": 22, "percent_of_heat": 4.2}, {"branch": 3, "at": "q = (0, 1/7, 1/5)", "equivalent_wavevectors": 4, "frequency_cm-1": 72, "speed_km_per_s": 5.6, "lifetime_ps": 12, "percent_of_heat": 3.4}, {"branch": 3, "at": "q = (1/9, 1/7, −1/5)", "equivalent_wavevectors": 4, "frequency_cm-1": 67, "speed_km_per_s": 5.6, "lifetime_ps": 10, "percent_of_heat": 3.0}, {"branch": 3, "at": "q = (0, 1/7, 0)", "equivalent_wavevectors": 2, "frequency_cm-1": 50, "speed_km_per_s": 5.6, "lifetime_ps": 15, "percent_of_heat": 2.8}, {"branch": 3, "at": "q = (0, 0, 1/5)", "equivalent_wavevectors": 2, "frequency_cm-1": 52, "speed_km_per_s": 6.1, "lifetime_ps": 14, "percent_of_heat": 2.6}, {"branch": 3, "at": "q = (1/9, 1/7, 0)", "equivalent_wavevectors": 4, "frequency_cm-1": 70, "speed_km_per_s": 5.6, "lifetime_ps": 8.6, "percent_of_heat": 2.5}, {"branch": 2, "at": "q = (0, 1/7, 0)", "equivalent_wavevectors": 2, "frequency_cm-1": 30, "speed_km_per_s": 3.6, "lifetime_ps": 30, "percent_of_heat": 2.3}], "heat_capacity_weighted_anharmonic_linewidth_percent_of_frequency": 2.8, "cubic_forces_at_classical_thermal_displacements_percent_of_harmonic": 15, "four_phonon_percent_of_heat_carrying_phonons_scattering": 10, "tunnelling_percent_of_conductivity": 12}, "ground_state": {"method": "r²SCAN", "program": "dft", "energy_above_hull_meV_per_atom": 0, "magnetic_order": "none"}, "notes_on_the_results": {"notes": ["The conductivity would be 11% higher without four-phonon scattering, and 1% lower in the relaxation-time approximation.", "Our own correction for the longest sound waves, which phono3py's mesh samples poorly, gives 16% of the conductivity.", "Tunnelling isn't calculated again for the mean values without four-phonon scattering, with one isotope of each element and in grains, but is held at 0.46 W/(m K).", "By the fitted force constants, the lowest optical mode at Γ is 95 cm⁻¹, with 65% of its kinetic energy on Sr, 13% on Sb and 12% on O; and the lowest mode of the waves that double the cell, at q = (0, 0, 1/2), is 67 cm⁻¹, with 43% of its kinetic energy on Sr, 21% on In, 20% on Sb and 17% on O.", "A separate calculation of its harmonic spectrum, by frozen waves, found no imaginary mode at its own wavevectors.", "The remaining notes are on the crystal's structure and ground state.", "Learned potentials relaxed some other structures of this formula and put them higher, and DFT didn't calculate them, so one may still be lower."]}, "run_times": {"this_property": ["Drawing of randomly displaced supercells: 2 s on 4 vCPUs (AMD EPYC).", "r²SCAN single point, 74 runs: from 9 s (60 atoms, 6 k-points) to 32 s (100 atoms, 9 k-points) on 16 vCPUs (AMD EPYC), summing to 20 min.", "r²SCAN DFPT permittivity and Born charges with their ground state (20 atoms, 60 k-points, further k-points of its own for the field's response): 39 s on 16 vCPUs (AMD EPYC).", "phono3py and FourPhonon, phonon Boltzmann transport with three-phonon scattering and randomly sampled four-phonon processes, after a fit of force constants to given forces (20 atoms, 315 three-phonon q-points): 10 min on 16 vCPUs (AMD EPYC).", "Together these used 8.3 vCPU-hours."]}}